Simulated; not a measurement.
{"formula": "V5SiB2", "space_group": "I4/mcm", "property": "orbital make-up of the electronic states", "method": {"name": "r²SCAN, with Löwdin's projections of the states", "program": "our DFT code", "known_error": "In our tests on 61 crystals, our DFT code and VASP agreed within 0.05 eV on a centre and 1 point on a share nine times in ten, but another choice of orbitals often changes a share by 10 to 60% of itself, and typically moves a centre by 0.1 eV, or by 0.3 for an early metal's d and 0.7 for a metal's p."}, "notes": ["Our DFT code projects the states on free atoms' orbitals, made orthogonal by Löwdin's method, and our own script averages over energy, so counts and shares are approximate.", "A shell's centre is the mean energy of the middle 80% of its filled states, over all its element's atoms, and its marks are the means around their 10% and 90% points. Its count includes its share of the bonds, so a formally empty shell has one too.", "Energies are from the Fermi level, and states are counted down to −17 eV. A shell may have gaps between its marks, so its centre is a mean and needn't be a level. Weight in a distant band can pull a mark far out, and the centre too.", "Densities of states are of both spins, and are converged to about 5%, except beside narrow peaks and in dips. Those at the Fermi level are averaged over about 0.1 eV, so beside a steep edge they take in its tail.", "The rest of the states lies in shells that aren't named, such as most elements' outer s, or in no orbital, as between the atoms. Most metals' empty p shells aren't projected on, so their neighbours' counts and shares take in part of that weight."], "values": {"filled_shells": {"V 3d": {"electrons_per_atom": 3.9, "centre_eV": -1.77, "lower_mark_eV": -4.7, "upper_mark_eV": -0.5}, "Si 3p": {"electrons_per_atom": 3.1, "centre_eV": -3.3, "lower_mark_eV": -5.2, "upper_mark_eV": -1.8}, "B 2p": {"electrons_per_atom": 2.7, "centre_eV": -3.41, "lower_mark_eV": -6.7, "upper_mark_eV": -1.6}}, "states_at_the_fermi_level_per_eV_per_atom": 0.42, "mean_states_per_eV_per_atom_in_ranges_from_the_fermi_level": {"−1.5 to 0 eV": 1.02, "−0.3 to 0 eV": 0.55, "0 to 0.3 eV": 0.28, "0 to 1.5 eV": 0.51}, "shares_at_the_fermi_level_percent": {"V 3d": 90, "B 2p": 3, "Si 3p": 1, "the rest": 5}, "states_at_the_fermi_level_per_eV_per_atom_of_its_element": {"V 3d": 0.6, "Si 3p": 0.035, "B 2p": 0.055}}, "structure": {"cell": {"a": 5.754, "c": 10.697}, "sites": [["V", "4c", 0, 0, 0], ["V", "16l", 0.1696, 0.6696, 0.1372], ["Si", "4a", 0, 0, 0.25], ["B", "8h", 0.3847, 0.8847, 0]], "relaxed_in": "r²SCAN", "starting_structure": "a measured one from the Crystallography Open Database"}, "ground_state": {"method": "r²SCAN", "program": "our DFT code", "energy_above_hull_meV_per_atom": 0, "magnetic_order": "none"}, "notes_on_the_results": {"notes": ["Within 1.5 eV of the Fermi level the density of states, per eV and atom and averaged over about 0.1 eV, is highest (1.66) at −1.15 eV. It stays above half of that from −1.43 to −0.53 eV. Within 1.5 eV of the Fermi level it is lowest (0.21) at +0.35 eV."]}, "run_times": {"this_property": ["Our DFT code, r²SCAN single point with density of states (16 atoms, 7×7×7 k-mesh, 13×13×13 k-mesh for the density of states): 23 s on 16 vCPUs (AMD EPYC)."]}}